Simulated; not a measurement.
{"formula": "InAlN2", "space_group": "Pmc2_1", "property": "piezoelectric response", "method": {"name": "r²SCAN, from the Berry phases and stresses of strained cells, the Born charges and the vibrations at Γ, at 0 K", "program": "dft", "known_error": "In our tests of r²SCAN on three crystals like wurtzite, d₃₃ was 2 to 20% from the measured one, and a soft crystal's coefficients, or those whose electrons' and atoms' parts largely cancel, can be much further off."}, "notes": ["The coefficients are the independent ones of one domain, in Voigt's notation, with x along a and y in the plane of a and b. e is for a held strain, and d for a free crystal.", "The remaining notes are on the crystal's structure and ground state.", "The gap in r²SCAN is typically 20 to 30% too narrow, by our tests."], "values": {"largest_longitudinal_e_C_per_m2": 1.17, "largest_longitudinal_d_pC_per_N": 5.2, "largest_shear_d_pC_per_N": 7.5, "size_of_hydrostatic_d_pC_per_N": 0.1, "largest_longitudinal_g_mV_m_per_N": 49.1, "largest_thickness_coupling_k2_percent": 4.1, "largest_shear_thickness_coupling_k2_percent": 5.6, "largest_clamped_film_e31f_C_per_m2": 0.99, "largest_harvesting_figure_GPa": 9.7, "e_C_per_m2": {"e15": 0.41, "e24": 0.42, "e31": 0.56, "e32": 0.61, "e33": -1.17}, "d_pC_per_N": {"d15": 5.4, "d24": 5.2, "d31": 2.4, "d32": 3.0, "d33": -5.2}, "elastic_constants_GPa": {"C11": 295, "C12": 118, "C13": 94.2, "C22": 298, "C23": 107, "C33": 326, "C44": 79.8, "C55": 76.6, "C66": 74.8}}, "structure": {"cell": {"a": 3.294, "b": 5.771, "c": 5.372}, "sites": [["In", "2a", 0, 0.176, 0], ["Al", "2b", 0.5, 0.3394, 0.4984], ["N", "2a", 0, 0.1893, 0.5937], ["N", "2b", 0.5, 0.3659, 0.1484]], "relaxed_in": "r²SCAN", "starting_structure": "an ordered model of a disordered alloy, made by putting other elements into a structure from the Materials Project or the Crystallography Open Database and relaxing it with the learned potential PET-OMat"}, "ground_state": {"method": "r²SCAN", "program": "dft", "energy_above_hull_meV_per_atom": 39, "magnetic_order": "none"}, "notes_on_the_results": {"notes": ["The longitudinal e is largest in size along c, at −1.17 C/m². Of that, +0.65 comes from the electrons with the atoms held, and −1.82 from the atoms' shifts.", "A plate's most nearly longitudinal thickness vibration has a coupling k² of up to 4.1%, with the plate's normal along c. Along it, the static permittivity with the cell held is 11.0, and the stiffness against stretching is 326 GPa. A shear thickness vibration's k² is up to 5.6%, with the normal along (x, y, z) = (0.00, 0.56, 0.83). Its motion is along (x, y, z) = (0.00, 0.88, −0.48), with an e of 0.74 C/m² in size and a stiffness at zero field of 98.3 GPa. The static permittivity along that normal is 10.6.", "In a film that its substrate holds in the plane, the transverse coefficient e₃₁,f, which is the charge on its faces for a stretch in the plane, is up to 0.99 C/m² in size, with the film's normal along c. With that normal, e₃₁,f is +0.99 C/m² for a stretch along (x, y, z) = (0.00, 1.00, 0.00), against +0.89 for one across that. Of the +0.99, −0.59 comes from the electrons with the atoms held, and +1.58 from the atoms' shifts. The harvesting figure e₃₁,f²/ε is up to 9.7 GPa, with the normal along c, where the film's relative permittivity is 11.5.", "In size, the largest longitudinal d is 5.2 pC/N, along c. The largest voltage coefficient g of a plate with electrodes on its faces, which is d over the free crystal's permittivity, both along its normal, is 49.1 mV m/N, along c. The largest shear coefficient of any cut is 7.5 pC/N in size, with the field along (x, y, z) = (0.00, 0.52, 0.85), and the shear in a plane that contains the field. The hydrostatic coefficient, which is the polarisation that an equal pressure on all sides gives, is 0.1 pC/N in size. For a field along the polar axis, in whichever sense gives the larger result, the least of the three principal strain coefficients is −3.0 pC/N.", "The remaining notes are on the crystal's structure and ground state.", "Another structure of this formula, one from the Materials Project in space group Pna2_1, lies 26 meV per atom below the crystal."]}, "run_times": {"this_property": ["r²SCAN DFPT Γ-point phonons, permittivity and Born charges with their ground state (8 atoms, 144 k-points, further k-points of its own for the field's response): 22 s on 16 vCPUs (AMD EPYC).", "r²SCAN single point with Berry-phase polarisation, 7 runs (8 atoms, 360 k-points): 20 to 26 s each on 4 vCPUs (AMD EPYC), summing to 2.6 min.", "Together these used 16 vCPU-minutes."]}}